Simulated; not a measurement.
{"formula": "LaMnInS3", "space_group": "P2_1/m", "property": "refractive index and optical absorption", "method": {"name": "r²SCAN+rVV10 by independent particles, moved to HSE06's gap, without excitons, local fields, phonons or spin–orbit coupling", "program": "dft", "known_error": "We have no test on magnets, and in our tests on 54 other crystals with direct gaps over 1.2 eV, it missed the refractive index measured below the gap by 3% on average."}, "notes": ["In a magnet one shift for all transitions is crude, and those within an ion's own shell, which colour many such crystals, are missing. r²SCAN+rVV10 misplaces the f levels of La, so the transitions from or to them are unreliable.", "Spin–orbit coupling, which is left out, may change the gap and this spectrum.", "The onsets share the error of HSE06's gap. In our tests on eight chalcogenides of divalent manganese, HSE06 missed the measured gap by 0.3 eV on average, and was about 1 eV too narrow in the one oxide.", "Coordinates of k are in the reciprocal axes of the conventional cell.", "The remaining notes are on the crystal's structure and ground state.", "A non-collinear magnetic order, of which none was calculated, may be lower.", "Without a U, the gap in r²SCAN+rVV10 of a compound with moments on an open d shell can be several times too narrow.", "r²SCAN+rVV10 can choose the wrong magnetic order, or give one to a crystal that really has none."], "values": {"refractive_index_at_long_wavelengths": 2.67, "electronic_permittivity": 7.15, "refractive_index_at_589_nm": 2.96, "refractive_index_at_589_nm_by_polarisation": {"at 11° from a": 2.91, "along b": 2.92, "at 21° from c": 3.03}, "birefringence_at_long_wavelengths": 0.079, "birefringence_at_589_nm": 0.118, "abbe_number": null, "onset_of_direct_absorption_at_1_per_μm_eV": 2.6, "onset_above_band_gap_eV": 0.22, "onset_of_direct_absorption_at_10_per_μm_eV": 2.85, "direct_absorption_at_589_nm_per_μm": 0, "efficiency_of_an_ideal_solar_cell_0.5_μm_thick_by_direct_absorption_percent": 9.8}, "structure": {"cell": {"a": 7.469, "b": 4.126, "c": 9.74, "beta": 99.37}, "sites": [["La", "2e", 0.2326, 0.25, 0.4197], ["Mn", "2e", 0.983, 0.25, 0.8862], ["In", "2e", 0.5755, 0.25, 0.1546], ["S", "2e", 0.039, 0.25, 0.655], ["S", "2e", 0.1834, 0.25, 0.0997], ["S", "2e", 0.5202, 0.25, 0.6581]], "relaxed_in": "r²SCAN+rVV10", "starting_structure": "a calculated one from the Open Quantum Materials Database"}, "ground_state": {"method": "r²SCAN+rVV10", "program": "dft", "energy_above_hull_meV_per_atom": 66, "magnetic_order": "antiferromagnetic"}, "notes_on_the_results": {"notes": ["Every transition is moved up by 0.68 eV, which makes the least direct gap 2.55 eV, as in HSE06. The band gap in HSE06 is 2.38 eV, and without phonons nothing is absorbed between the two.", "The transition across r²SCAN+rVV10's least direct gap, at a point near k = (0, 0.28, 0.5), is weak: its Kane energy 2|p|²/m is 0.11 eV, as a mean over polarisations. The first transition at that point whose mean Kane energy is 1 eV or more lies 1.68 eV higher.", "Some polarisation reaches 1 per μm at 2.56 eV, and at 2.69 eV all of them do, a spread of 0.13 eV. The first polarisation lies along b and the last at 29° from a, 90° apart.", "Up to 10 eV, the mean ε₂, smoothed by 0.1 eV, has a peak of 9.8 at 4.8 eV.", "The mean index rises by 0.3614 from 656 to 486 nm, for an Abbe number of 5.4, which doesn't count, since the crystal absorbs at or near those wavelengths.", "Sunlight (AM1.5G) offers 7.8 mA/cm² above the band gap of 2.38 eV, of which a film 500 nm thick on a mirror, with no reflection at its front, absorbs 5.1 by direct transitions. With only the radiative loss of a perfect absorber with that gap, a film's efficiency would be 9.8%."]}, "run_times": {"this_property": ["HSE06 single point with band energies (12 atoms, 30 k-points, bands at 9 k-points, spin-polarised): 54 s on 16 vCPUs (AMD EPYC).", "r²SCAN+rVV10 single point with independent-particle optics (12 atoms, 120 k-points, 146 bands, k·p interpolation between the k-points, spin-polarised): 79 s on 16 vCPUs (AMD EPYC).", "r²SCAN+rVV10 single point with independent-particle optics (12 atoms, 120 k-points, 1 k-point for the optics, 56 empty bands, spin-polarised): 53 s on 16 vCPUs (AMD EPYC).", "Together these used 50 vCPU-minutes."]}}